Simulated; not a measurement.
{"formula": "SrFe2Si2", "space_group": "Fddd", "property": "a calculation that gave no result", "of": {"calculation": "magnetocrystalline anisotropy", "settings": {"functional": "r2SCAN", "self-consistent": false}}, "method": {"name": "magnetocrystalline anisotropy, for the crystal as relaxed in r²SCAN", "program": "dft"}, "notes": ["The remaining notes are on the crystal's structure and ground state.", "r²SCAN puts the magnetic metals Cr, Fe and Co too low in energy beside many of their compounds, so one that has been made can seem unstable, most of all where that element is among its competing phases.", "r²SCAN can give a metal moments that are too large, or that the real one lacks, and can choose the wrong order."], "caution": "The crystal's structure or ground state is in some doubt; see the notes after the results.", "structure": {"origin_choice": 2, "cell": {"a": 5.971, "b": 9.968, "c": 12.102}, "sites": [["Sr", "8a", 0.125, 0.125, 0.125], ["Fe", "16g", 0.125, 0.125, 0.508], ["Si", "16f", 0.125, 0.4434, 0.125]], "relaxed_in": "r²SCAN", "starting_structure": "a calculated one from the Alexandria database"}, "ground_state": {"method": "r²SCAN", "program": "dft", "energy_above_hull_meV_per_atom": 149, "magnetic_order": "antiferromagnetic"}, "notes_on_the_results": {"notes": ["The anisotropy is not settled, since the spins' response to spin–orbit coupling comes out unstable. An unstable response may be the method's fault, or the calculated collinear order may be no minimum.", "The remaining notes are on the crystal's structure and ground state.", "Another structure of this formula, one built by analogy with a form of SrCo₂Si₂, in space group I4/mmm, lies 46 meV per atom below the crystal."]}, "run_times": {"this_calculation": ["r²SCAN single point with force-theorem magnetic anisotropy, stopped by an error, 3 runs (10 atoms, 245 k-points, spin-polarised): 49 s to 2.4 min each on 16 vCPUs, summing to 4.7 min."]}}